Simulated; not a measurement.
{"formula": "Sr2Bi2O5", "space_group": "Ima2", "property": "Pockels effect", "method": {"name": "r²SCAN perturbation theory for χ⁽²⁾, the Raman tensors, the Born charges and the vibrations at Γ, in a clamped cell at 0 K and at low optical frequency", "program": "The DFT code, with our own scripts for combining those by Veithen, Gonze and Ghosez's formula", "known_error": "In our tests of χ⁽²⁾, from which the electrons' part follows, on 17 crystals with gaps over 1.5 eV in r²SCAN, a main entry was typically 15% from the one measured with infrared light and at worst 3 times it, in NaNO₂, and small entries were far rougher."}, "notes": ["The electrons' response keeps r²SCAN's own gap, which is about 2.2 eV on its k-mesh, though a mesh can miss the band edges. The electrons' part of r doesn't rest on the vibrations, and is given for its own best directions.", "Where a cation has a lone pair, as Pb, Bi and Sn can, r²SCAN can greatly overstate the polar distortion, as it did in PbTiO₃ and Sn₂P₂S₆.", "The tests that give the known error had no compound of Bi.", "The values leave out spin–orbit coupling.", "The remaining notes are on the crystal's structure and ground state.", "With spin–orbit coupling a gap in r²SCAN is usually too narrow, so it needn't be nearer the real one than the gap without."], "caution": "Some of these results are doubtful; see the notes after them.", "structure": {"cell": {"a": 15.73, "b": 6.331, "c": 6.457}, "sites": [["Sr", "8c", 0.1205, 0.0137, 0], ["Bi", "4a", 0, 0, 0.4674], ["Bi", "4b", 0.25, 0.5129, 0.0379], ["O", "4b", 0.25, 0.2064, 0.9247], ["O", "8c", 0.0456, 0.2093, 0.7039], ["O", "8c", 0.146, 0.6363, 0.8644]], "relaxed_in": "r²SCAN", "starting_structure": "a calculated one from the Alexandria database"}, "values": {"largest_r_pm_per_V": null, "largest_n3r_pm_per_V": null, "largest_n3r_over_the_permittivity_along_the_field_pm_per_V": null, "largest_electrons_part_pm_per_V": 0.76, "refractive_indices_for_light_polarised": {"along a": 2.235, "along b": 2.201, "along c": 2.172}}, "ground_state": {"method": "r²SCAN", "program": "dft", "energy_above_hull_meV_per_atom": 121, "magnetic_order": "none"}, "notes_on_the_results": {"notes": ["No r is given. A vibration at Γ is imaginary, at 100i cm⁻¹, so in r²SCAN the crystal would distort, unless zero-point motion or heat holds it. The ions' response is given only at a minimum. That vibration's kinetic energy is 84% O and 16% Bi. Moving the atoms along the vibration at 100i cm⁻¹ would lower the space group to Cc.", "The remaining notes are on the crystal's structure and ground state.", "The crystal lies 121 meV per atom above another structure of this formula, one from the Materials Project in space group Pnma.", "Without spin–orbit coupling, a wide gap in r²SCAN of an oxide of Bi is typically within about 10% of the measured edge of absorption."]}, "run_times": {"this_property": ["r²SCAN DFPT Raman tensors and χ⁽²⁾ with their ground state (18 atoms, 4×4×4 k-mesh, further k-points of its own for the field's response): 5.5 min on 16 vCPUs (Intel Xeon).", "r²SCAN DFPT Γ-point phonons, permittivity and Born charges with their ground state (18 atoms, 72 k-points, further k-points of its own for the field's response): 3.2 min on 16 vCPUs (Intel Xeon).", "Together these used 2.3 vCPU-hours."]}}